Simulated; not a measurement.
{"formula": "ScIrPdZn", "space_group": "F-43m", "property": "relaxed structure and formation energy", "method": {"name": "r²SCAN", "program": "our DFT code", "known_error": "On alloys and other crystals with few anions or none in our tests, it missed measured formation enthalpies by 0.05 eV per atom and volumes by 1.5% on average. Its competing phases and elements may have used any of our builds. Put on one zero, their energies agreed within 0.13 meV per atom in nine of ten, but about one magnetic run in fifty ended in another state."}, "notes": ["A learned potential took the relaxation's first steps, and DFT finished it. No distortion of lower symmetry was looked for, except any that an order of spins or orbitals brings, so the crystal may be unstable against one.", "The values with spin–orbit coupling rest on a further run, with no atom moved. All the others leave it out. In our tests on six compounds, our DFT code and VASP differed by 0.01 eV per atom on average in the coupling's effect on the formation energy.", "The hull is built from a list of measured and predicted phases of these elements, in the same method. Most of those were relaxed by a learned potential and then loosely by DFT, which in a few left the potential's cell as it was.", "In our tests the cohesive energies of 22 transition metals missed by 0.4 eV per atom on average, and a compound carries its elements' errors in proportion.", "The states at the Fermi level are averaged over about 0.1 eV.", "Our list of phases has no other structure of this formula, so none was compared."], "values": {"formation_energy_eV_per_atom": -0.764, "energy_above_hull_meV_per_atom": 94, "cohesive_energy_eV_per_atom": 4.95, "band_gap_eV": 0.0, "states_at_fermi_level_per_eV_per_atom": 0.27, "unenhanced_sommerfeld_coefficient_mJ_per_K2_per_mol_of_atoms": 0.64, "density_g_per_cm3": 11.1, "volume_Å3_per_atom": 15.29, "magnetic_order": "none", "formation_energy_with_spin_orbit_eV_per_atom": -0.749, "band_gap_with_spin_orbit_eV": 0.0, "states_at_fermi_level_with_spin_orbit_per_eV_per_atom": 0.27, "dimensions_of_bonding": 3, "is_polar": false, "nearest_neighbours_Å": {"Ir–Zn": 2.71, "Pd–Zn": 2.71, "Sc–Ir": 2.71}, "neighbours": {"Sc": "4 Ir at 2.71 Å, 4 Pd at 2.71 Å and 6 Zn at 3.13 Å", "Ir": "4 Sc at 2.71 Å, 4 Zn at 2.71 Å and 6 Pd at 3.13 Å", "Pd": "4 Zn at 2.71 Å, 4 Sc at 2.71 Å and 6 Ir at 3.13 Å", "Zn": "4 Ir at 2.71 Å, 4 Pd at 2.71 Å and 6 Sc at 3.13 Å"}, "lowest_mixture_of_other_formulas": [{"formula": "ScIr", "space_group": "Pm-3m", "share_of_atoms": 0.5, "formation_energy_eV_per_atom": -1.122, "structure_is_from": "the Materials Project"}, {"formula": "PdZn", "space_group": "P4/mmm", "share_of_atoms": 0.5, "formation_energy_eV_per_atom": -0.596, "structure_is_from": "the Materials Project"}], "energy_above_that_mixture_meV_per_atom": 94}, "structure": {"cell": {"a": 6.255}, "sites": [["Sc", "4a", 0, 0, 0], ["Ir", "4c", 0.25, 0.25, 0.25], ["Pd", "4d", 0.75, 0.75, 0.75], ["Zn", "4b", 0.5, 0.5, 0.5]], "relaxed_in": "r²SCAN", "before_relaxation": {"source": "a calculated one from the Alexandria database", "space_group": "F-43m", "cell": {"a": 6.31}, "sites": [["Sc", "4a", 0, 0, 0], ["Ir", "4c", 0.25, 0.25, 0.25], ["Pd", "4d", 0.75, 0.75, 0.75], ["Zn", "4b", 0.5, 0.5, 0.5]]}}, "notes_on_the_results": {"notes": ["The formation energy is relative to hcp Sc (ferromagnetic in r²SCAN, unlike the real metal; the moments lower that metal by about 40 meV per Sc atom), fcc Ir, fcc Pd (ferromagnetic in r²SCAN, unlike the real metal; the moments lower that metal by about 10 meV per Pd atom) and hcp Zn.", "No lower state came from starting with parallel spins.", "Its electrons could fill whole bands, but these overlap the next by at least 1.50 eV."]}, "run_times": {"relaxation_and_ground_state": ["The learned potential PET-MAD, first guess at the structure, which DFT may not use (4 atoms): 8 s on 4 vCPUs (Intel Xeon).", "Our DFT code, r²SCAN single point, 4 runs (4 atoms): from 3 s (8×8×8 k-mesh, light settings) to 8 s (8×8×8 k-mesh, spin-polarised, light settings) on 4 vCPUs, summing to 21 s.", "Our DFT code, r²SCAN relaxation, 2 runs (4 atoms, 4 steps): 9 s (9×9×9 k-mesh) and 9 s (15×15×15 k-mesh) on 4 vCPUs.", "Our DFT code, r²SCAN single point with band energies (4 atoms, 9×9×9 k-mesh, bands at 132 k-points): 6 s on 4 vCPUs (AMD EPYC).", "Our DFT code, r²SCAN single point with density of states (4 atoms, 13×13×13 k-mesh): 7 s on 4 vCPUs (AMD EPYC).", "Our DFT code, r²SCAN+SOC single point with density of states (4 atoms, 13×13×13 k-mesh): 5 s on 16 vCPUs (AMD EPYC).", "Together these used 5.3 vCPU-minutes."]}}